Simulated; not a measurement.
{"formula": "SrO", "space_group": "Fm-3m", "property": "the elastic constants, and the bulk, shear and Young's moduli, in a hybrid", "method": {"name": "small strains in a hybrid, starting from the crystal as relaxed in HSEsol", "program": "dft", "run_in": "HSEsol", "as_run": ["The DFT code strained the relaxed crystal in HSEsol. Its stresses are corrected for a coarse k-mesh by runs of r²SCAN."], "in_general": "The crystal is strained slightly along each independent direction, in the hybrid that relaxed it and its own magnetic order. Each cell's atoms are relaxed on a coarse k-mesh, and r²SCAN's change of stress on a fine one corrects for that, except in a magnetic or correlated insulator, or where a strain nearly closes r²SCAN's gap. The moduli are Hill's means at 0 K. The DFT code relaxes the crystal and each strained cell's atoms, and gives the stresses. Our own scripts combine them and fit the constants."}, "notes": ["The DFT code strained the relaxed crystal in HSEsol. Its stresses are corrected for a coarse k-mesh by runs of r²SCAN."], "structure": {"cell": {"a": 5.103}, "sites": [["Sr", "4a", 0, 0, 0], ["O", "4b", 0.5, 0.5, 0.5]], "relaxed_in": "HSEsol", "starting_structure": "a measured one from the Crystallography Open Database"}, "values": {"bulk_modulus_in_GPa": 100, "shear_modulus_in_GPa": 63, "Young's_modulus_in_GPa": 156}, "notes_on_the_results": {"notes": ["Elastic constants in GPa (atoms relaxed under strains of about 1%): C₁₁ = 195, C₁₂ = 53.0, C₄₄ = 57.8.", "A polycrystal, by Hill's mean: bulk modulus 100 GPa, shear modulus 62.7 GPa, Young's modulus 156 GPa, Poisson's ratio 0.24.", "Held at the hybrid's lattice and not its own, and with its atoms relaxed, r²SCAN gives a bulk modulus of 108 GPa and a shear modulus of 64.0 GPa."]}, "run_times": {"this_calculation": ["r²SCAN relaxation in a fixed cell for the elastic constants, 3 runs (2 atoms, 8×8×8 k-mesh, 1 step): 1 to 2 s each on 4 vCPUs (AMD EPYC), summing to 5 s.", "HSEsol relaxation in a fixed cell for the elastic constants, 2 runs (2 atoms, 5×5×5 k-mesh, 1 step): 3 s each on 16 vCPUs (AMD EPYC).", "r²SCAN single point for the elastic constants, 4 runs (2 atoms): from 1 s (5×5×5 k-mesh) to 1 s (8×8×8 k-mesh) on 4 vCPUs (AMD EPYC), summing to 4 s.", "Together these used 2.2 vCPU-minutes."]}}